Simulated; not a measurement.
{"fragment": "CH3NCH2", "formula": "C2H5N", "face": "RhAl(110)", "about": "Part of a network of reactions for the thermal atomic layer deposition of RhAl on itself. The slab was cut from the crystal at rev-vdW-DF2's lattice (a = 2.990 Å), and is 6.4 Å thick, with its lowest 50% of atoms held and Al and Rh outermost. In rev-vdW-DF2 it had the lowest surface energy of 8 endings of 5 low-index faces that aren't polar, each in its smallest cell, at chemical potentials midway between those of the film's equilibria with its two neighbouring solids. In rev-vdW-DF2's tests of this slab with Cl, CO and an adatom, a finer k-mesh than the energies' moved an energy of adsorption by up to 0.04 eV (2.3%), a wider cell (where the site was the same) by 0.009 eV (0.5%), and more held layers by 0.06 eV (3.7%), where the percentages are of those energies' mean size.", "method": "Plane-wave PAW DFT. rev-vdW-DF2 made the structures and vibrations, from starts that learned potentials proposed, and r²SCAN+rVV10, optB88-vdW and RPBE are single points on those structures. optB88-vdW is close kin to rev-vdW-DF2, so their agreement shows little, and RPBE has no dispersion, so it binds large fragments too weakly. A star marks what is adsorbed. Each fragment is alone in its cell on a clean face, where a film that grows is crowded and rough. Energies are electronic, with no zero-point energy unless they say so. The slab is Al32Rh32, with its lowest 32 atoms held, in a cell of 1.01 nm² by 22.5 Å, with a dipole correction. Its k-mesh is 2×2 shifted for structures and 3×3 for energies, which are extrapolated from a Gaussian smearing of 0.2 eV. Each energy had a search for lower electronic states. rev-vdW-DF2's also tested for a magnet, and the other methods have spin only where it found one. Free molecules and solids were relaxed in rev-vdW-DF2 too, in cells and meshes of their own, and each method has one cutoff for them and the slab. Atoms count as bonded within 1.22 times the sum of their covalent radii plus 0.1 Å, and hollows of different stacking aren't told apart. Wavenumbers are with the slab held still, so by the reduced mass the stretch of a bond to one of its atoms is too low, by up to about half where that atom is much the lighter.", "search": "The learned potential PET-MAD relaxed 112 starts, which were made by docking it at random sites. It then tried 64 changes to the lowest. Another learned potential relaxed 144 more starts. DFT relaxed 5 of the proposed structures.", "known_errors": ["Against 9 binding energies of H, O and small molecules on Ru, Rh and Ir, derived from measurements, the mean absolute error was 0.33 eV (29% of the mean size) in rev-vdW-DF2, 0.49 (43%) in r²SCAN+rVV10, 0.33 (29%) in optB88-vdW and 0.29 (25%) in RPBE. In rev-vdW-DF2, all of them were too strong. RPBE's error is mostly that of NH₃ and two alkanes, which it binds too weakly or not at all. In rev-vdW-DF2, 7 differences between them of over 0.2 eV (0.61 on average) were 25% off, and 100% had the right sign. So rev-vdW-DF2 missed our pass mark (0.2 eV and 25%, with differences under 50% off and 85% right in sign). Trends between faces are barely tested. No measured case had a halogen, a precursor or a large ligand, or was on Mo or a compound.", "A random 75 early fragments were searched again, about three times as hard and from another seed. In rev-vdW-DF2 that found a state over 0.1 eV lower (3% of a mean formation energy) in 6 of them, by at most 0.8 eV. The larger ones among them had had about 50 to 65 starts on PET-MAD, where later ones have 112."], "adsorption_energy_eV": {"reaction": "CH3NCH2(g) → CH3NCH2*", "rev-vdW-DF2": -1.34, "r²SCAN+rVV10": -1.48, "optB88-vdW": -1.32, "RPBE": -0.33, "range": "1.15 eV, 103% of their mean size (0.16 eV without RPBE)", "signs": "agree"}, "formation_energy_eV": {"reaction": "2 CH4(g) + NH3(g) → CH3NCH2* + 3 H2(g)", "rev-vdW-DF2": 1.77, "r²SCAN+rVV10": 2.01, "optB88-vdW": 1.73, "RPBE": 2.99, "range": "1.26 eV, 59% of their mean size (0.28 eV without RPBE)", "signs": "agree"}, "desorption": {"about": "Whole, by detailed balance with an ideal gas, assuming that every collision sticks with no barrier, on 15 sites a nm². It may react sooner. The adsorbate's atoms vibrate harmonically on a rigid slab, with imaginary modes and those under 50 cm⁻¹ raised to that, which understates the entropy of what is loosely bound.", "°C": [200, 300, 400], "rev-vdW-DF2_zero_point_change_on_adsorbing_eV": 0.05, "free_energy_of_adsorption_at_10_Pa_eV": {"rev-vdW-DF2": [0.04, 0.31, 0.59], "r²SCAN+rVV10": [-0.1, 0.17, 0.45], "optB88-vdW": [0.06, 0.33, 0.61]}, "log10_rate_constant_per_s": {"rev-vdW-DF2": [4.5, 6.8, 8.4], "r²SCAN+rVV10": [3.0, 5.6, 7.4], "optB88-vdW": [4.7, 7.0, 8.6], "range": [1.7, 1.4, 1.2]}, "unbound_at_this_structure_or_too_weakly_bound_for_a_rate_in": ["RPBE"]}, "in_rev-vdW-DF2": {"bonded": "C to 1 Rh; N to 1 Al and 1 Rh", "bonds_to_the_slab_Å": {"C1–Rh(s)": [2.14], "N4–Al(s)": [1.92], "N4–Rh(s)": [2.22]}, "own_bonds_Å": {"C1–H2": 1.1, "C1–H3": 1.1, "C1–N4": 1.46, "N4–C5": 1.47, "C5–H6": 1.1, "C5–H7": 1.1, "C5–H8": 1.1}, "bader_charge_e": -0.76, "bader_charges_e": {"C1": 0.16, "H2": -0.01, "H3": -0.0, "N4": -1.26, "C5": 0.32, "H6": -0.01, "H7": 0.01, "H8": 0.01}, "work_function_eV": {"clean": 5.05, "with_it": 4.59}, "d_band_centre_of_the_bonded_atoms_when_clean_eV": -1.61, "largest_move_of_a_slab_atom_Å": 0.18, "wavenumbers_cm-1": "127 147 186 234 278 344 417 557 667 893 1049 1055 1075 1135 1168 1386 1409 1425 1438 2889 2893 2938 2960 2975", "poses_and_their_eV_above_it_on_the_structures_mesh": [["C to 1 Rh; N to 1 Al and 1 Rh", 0.0], ["C to 1 Al and 1 Rh; N to 1 Al and 1 Rh", 0.15], ["C to 1 Rh; N to 2 Al", 0.19], ["C to 1 Rh; N to 1 Al and 1 Rh", 0.19]], "structure_Å": "C1 0.00 0.00 1.85; H2 -0.95 -0.19 2.39; H3 0.83 -0.40 2.45; N4 0.18 1.42 1.56; C5 0.47 2.23 2.75; H6 0.49 3.30 2.50; H7 1.45 1.95 3.18; H8 -0.31 2.07 3.52; Rh(s) 0.01 -0.83 -0.12; Al(s) -1.04 1.76 0.11; Rh(s) 1.64 1.53 -0.10"}, "run_times": ["a search for a fragment's poses with the learned potential PET-MAD (72 atoms): 363 s on 16 vCPUs (AMD EPYC).", "relaxations with a learned potential, and not DFT (72 atoms): 19 s on one shared H100.", "rev-vdW-DF2 relaxation of a slab, 6 runs (64 to 72 atoms): 21 to 187 s each on 16 vCPUs (AMD EPYC, Intel Xeon).", "rev-vdW-DF2 single point on a slab, with a search for lower electronic states, 3 runs (64 to 72 atoms): 12 to 276 s each on 16 vCPUs (AMD EPYC).", "r²SCAN+rVV10 single point on a slab, with a search for lower electronic states, 2 runs (64 to 72 atoms): 55 to 90 s each on 16 vCPUs (AMD EPYC).", "optB88-vdW single point on a slab, with a search for lower electronic states, 2 runs (64 to 72 atoms): 19 to 89 s each on 16 vCPUs (AMD EPYC, Intel Xeon).", "RPBE single point on a slab, with a search for lower electronic states, 2 runs (64 to 72 atoms): 16 to 21 s each on 16 vCPUs (AMD EPYC).", "rev-vdW-DF2 force constants of an adsorbate by finite differences in the DFT code, 2 runs (72 atoms): 256 to 1,052 s each on 16 vCPUs (AMD EPYC)."]}